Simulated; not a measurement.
{"formula": "C14H14O2S2", "space_group": "P-1", "property": "band gap under pressure", "method": {"name": "r²SCAN+rVV10, from cells of slightly less and more volume with the shape and atoms relaxed, at 0 K", "program": "dft", "known_error": "In our tests of r²SCAN on nine mostly stiff crystals without moments, the gap's dE/d ln V was on average 1.0 eV from the measured one and its dE/dP 7 meV per GPa, though a soft crystal's error per GPa can be many times that."}, "notes": ["Its molecules, chains or layers are only weakly bound to one another, so the modulus, and any slope per GPa, is rough.", "The remaining notes are on the crystal's structure and ground state.", "In a crystal of molecules, the gap in r²SCAN+rVV10 was typically 35 to 45% narrower than by G₀W₀ in our tests."], "caution": "Some of these results are doubtful; see the notes after them.", "structure": {"cell": {"a": 5.031, "b": 8.222, "c": 8.184, "alpha": 106.42, "beta": 99.8, "gamma": 101.07}, "sites": [["C", "2i", -0.0066, 0.2624, 0.3043], ["C", "2i", 0.0137, 0.9156, 0.2176], ["C", "2i", 0.0979, 0.6401, 0.7929], ["C", "2i", 0.26, 0.3659, 0.4178], ["C", "2i", 0.351, 0.6742, 0.9306], ["C", "2i", 0.3095, 0.5238, 0.3788], ["C", "2i", 0.4556, 0.3388, 0.5438], ["H", "2i", 0.0214, 0.9085, 0.0835], ["H", "2i", 0.0862, 0.2135, 0.78], ["H", "2i", 0.2234, 0.9578, 0.3017], ["H", "2i", 0.2957, 0.6572, 1.0494], ["H", "2i", 0.4737, 0.8082, -0.0388], ["H", "2i", 0.4261, 0.2186, 0.5764], ["H", "2i", 0.4784, 0.584, 0.8883], ["O", "2i", 0.0903, 0.5196, 0.251], ["S", "2i", 0.1969, 0.9395, 0.6986]], "relaxed_in": "r²SCAN+rVV10", "starting_structure": "a measured one from the Crystallography Open Database"}, "values": {"gap_slope_with_pressure_meV_per_GPa": -94.7, "gap_slope_with_log_volume_eV": 1.09, "least_direct_gap_slope_with_log_volume_eV": 0.41, "hydrostatic_bulk_modulus_GPa": 11.5}, "ground_state": {"method": "r²SCAN+rVV10", "program": "dft", "energy_above_hull_meV_per_atom": 174, "band_gap_eV": 3.03, "magnetic_order": "none"}, "notes_on_the_results": {"notes": ["With 2% less and more volume (steps of 0.02 in ln V), and the shape and atoms relaxed, the pressure changes by +0.25 and −0.22 GPa, which is a bulk modulus of 11.5 GPa. Each 1% of volume changes a by 0.49%, b by 0.08% and c by 0.56%, and the angles too.", "The r²SCAN+rVV10 gap changes by −22 meV when squeezed and by +21 meV when stretched, so dE/d ln V is 1.09 eV and dE/dP is −94.7 meV per GPa.", "The least direct gap changes by −9 meV when squeezed and by +8 meV when stretched, so its dE/d ln V is 0.41 eV and its dE/dP is −35.3 meV per GPa.", "A slope of under 1 eV in the volume is within the method's error, so even its sign is unsure.", "The remaining notes are on the crystal's structure and ground state.", "Its volume ends 7% smaller than in the measured structure from which it began. The calculation leaves out thermal and zero-point expansion."]}, "run_times": {"this_property": ["r²SCAN+rVV10 relaxation in a fixed cell, 11 runs (32 atoms, 140 k-points): from 20 s (3 steps) to 1.8 min (10 steps) on 16 vCPUs (Intel Xeon), summing to 10 min.", "r²SCAN+rVV10 single point with band energies, 3 runs (32 atoms, bands at 86 k-points): from 10 s to 16 s (both of those: 45 k-points) on 16 vCPUs (Intel Xeon), summing to 37 s.", "Together these used 3.0 vCPU-hours."]}}